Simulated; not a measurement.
{"formula": "MgTcCl6", "space_group": "C2/m", "property": "band gap", "method": {"name": "HSE06, without phonons or spin–orbit coupling", "program": "dft", "known_error": "In our one test on a magnet of a 4d or 5d metal HSE06's gap was about 2 eV wider than the measured one, and in 44 magnetic insulators of 3d metals it missed by 0.7 eV on average."}, "notes": ["Whether the gap is direct is judged in the zone of the magnetic cell, which is twice as large as the crystal's primitive cell and folds its bands.", "Excitations within a partly filled d shell can absorb light far below this gap.", "The remaining notes are on the crystal's structure and ground state.", "r²SCAN+rVV10 can choose the wrong magnetic order, or give one to a crystal that really has none."], "values": {"band_gap_eV": 2.51, "gap_type": "indirect", "least_direct_gap_eV": 2.63}, "structure": {"cell": {"a": 6.049, "b": 10.745, "c": 6.034, "beta": 108.8}, "sites": [["Mg", "2a", 0, 0, 0], ["Tc", "2d", 0, 0.5, 0.5], ["Cl", "4i", 0.2599, 0, 0.7357], ["Cl", "8j", 0.2396, 0.3458, 0.7435]], "relaxed_in": "r²SCAN+rVV10", "starting_structure": "a calculated one from the Alexandria database"}, "ground_state": {"method": "r²SCAN+rVV10", "program": "dft", "energy_above_hull_meV_per_atom": 37, "band_gap_eV": 1.45, "magnetic_order": "antiferromagnetic"}, "run_times": {"this_property": ["HSE06 single point with band energies (16 atoms, 18 k-points, bands at 7 k-points, spin-polarised): 38 s on 16 vCPUs (Intel Xeon)."]}}